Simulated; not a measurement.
{"formula": "C14H34CuN4O18S2", "space_group": "P-1", "property": "refractive index and optical absorption", "method": {"name": "r²SCAN+rVV10 by independent particles, moved to HSE06's gap, without excitons, local fields, phonons or spin–orbit coupling", "program": "dft", "known_error": "We have no test on magnets, and in our tests on 54 other crystals with direct gaps over 1.2 eV, it missed the refractive index measured below the gap by 3% on average."}, "notes": ["The onsets share the error of HSE06's gap. In our tests on nine magnetic oxides of copper, HSE06's gap was always wider than the measured one, by 1.4 eV on average.", "The remaining notes are on the crystal's structure and ground state.", "r²SCAN binds monovalent Cu in oxides too weakly against divalent Cu and the metal, by about 0.1 eV for each Cu atom in our test against measurement. So it makes Cu₂O unstable against CuO and Cu, though the real one is stable.", "Without a U, the gap in r²SCAN+rVV10 of a compound with moments on an open d shell can be several times too narrow.", "r²SCAN+rVV10 can choose the wrong magnetic order, or give one to a crystal that really has none."], "caution": "Some of these results are doubtful; see the notes after them.", "structure": {"cell": {"a": 6.647, "b": 8.076, "c": 12.057, "alpha": 84.6, "beta": 80.49, "gamma": 86.82}, "sites": [["N", "2i", 0.2599, 0.8743, 0.6757], ["N", "2i", 0.3211, 0.8048, 0.5028], ["H", "2i", -0.0129, 0.5551, 0.8341], ["H", "2i", 0.0316, 0.6952, 0.9773], ["H", "2i", 0.0692, 0.7098, 0.1034], ["H", "2i", 0.0954, 0.42, 0.5594], ["H", "2i", 0.1365, 0.2124, 0.7196], ["H", "2i", 0.1586, 0.3428, 0.3636], ["H", "2i", 0.2142, 0.5364, 0.8534], ["H", "2i", 0.2225, 0.9499, 0.1537], ["H", "2i", 0.2149, 0.1392, 0.1101], ["H", "2i", 0.252, 0.8697, 0.7619], ["H", "2i", 0.2641, 0.0514, 0.3203], ["H", "2i", 0.3636, 0.6255, 0.64], ["H", "2i", 0.3583, 0.729, 0.4364], ["H", "2i", 0.3988, 0.0481, 0.8601], ["H", "2i", 0.4131, 0.8669, 0.9162], ["H", "2i", 0.4024, 0.329, 0.9846], ["H", "2i", 0.4313, 0.3778, 0.1017], ["Cu", "1a", 0, 0, 0], ["C", "2i", 0.1423, 0.2927, 0.5431], ["C", "2i", 0.1647, 0.178, 0.6336], ["C", "2i", 0.1773, 0.2481, 0.4315], ["C", "2i", 0.2252, 0.0168, 0.6079], ["C", "2i", 0.2376, 0.087, 0.406], ["C", "2i", 0.2624, 0.972, 0.4965], ["C", "2i", 0.3183, 0.7506, 0.6106], ["O", "2i", -0.0092, 0.7597, 0.0451], ["O", "2i", 0.0949, 0.6134, 0.8579], ["O", "2i", 0.1286, 0.0416, 0.1312], ["O", "2i", 0.1729, 0.596, 0.2092], ["O", "2i", 0.3168, 0.9513, 0.8882], ["O", "2i", 0.4023, 0.8202, 0.1998], ["O", "2i", 0.3953, 0.2838, 0.0635], ["O", "2i", 0.4122, 0.5879, 0.3424], ["O", "2i", 0.4656, 0.4519, 0.8537], ["S", "2i", 0.3793, 0.6381, 0.2262]], "relaxed_in": "r²SCAN+rVV10", "starting_structure": "a measured one from the Crystallography Open Database"}, "values": {"refractive_index_at_long_wavelengths": 1.6, "electronic_permittivity": 2.55, "refractive_index_at_589_nm": 1.62, "refractive_index_at_589_nm_by_polarisation": {"at 16° from a": 1.48, "at 17° from c": 1.64, "at 27° from b": 1.71}, "birefringence_at_long_wavelengths": 0.213, "birefringence_at_589_nm": 0.23, "abbe_number": 48, "onset_of_direct_absorption_at_1_per_μm_eV": 5.25, "onset_above_band_gap_eV": 1.46, "onset_of_direct_absorption_at_10_per_μm_eV": 6.35, "direct_absorption_at_589_nm_per_μm": 0, "efficiency_of_an_ideal_solar_cell_0.5_μm_thick_by_direct_absorption_percent": 0.0}, "ground_state": {"method": "r²SCAN+rVV10", "program": "dft", "energy_above_hull_meV_per_atom": 115, "magnetic_order": "ferromagnetic", "kind_of_order_is_decided_in_this_method": false}, "notes_on_the_results": {"notes": ["Every transition is moved up by 2.24 eV, which makes the least direct gap 3.80 eV, as in HSE06. That is also its band gap.", "The transition across r²SCAN+rVV10's least direct gap, at Γ, is forbidden or nearly so: its Kane energy 2|p|²/m is under 0.01 eV. The first transition at that point whose mean Kane energy is 1 eV or more lies 2.65 eV higher.", "Direct absorption that is under 1 per μm, but can still matter in a thick piece, begins at the least direct gap of 3.80 eV.", "Some polarisation reaches 1 per μm at 5.03 eV, but from 5.36 to 6.01 eV none does, and only at 6.38 eV do they all. The first polarisation lies at 46° from c and the last at 31° from a, 86° apart. In between, the strongest absorption falls back to 0.00 per μm, at 5.47 eV.", "Up to 11 eV, the mean ε₂, smoothed by 0.1 eV, has peaks of 3.2 at 6.5 eV, 2.6 at 7.8 eV and 1.5 at 10.5 eV.", "The shift exceeds the gap that it corrects, so the strength of the absorption near the edge is uncertain. Where that absorption is strong, the index is uncertain too, even at long wavelengths. In a magnet one shift for all transitions is crude, and those within an ion's own shell, which colour many such crystals, are missing. Local fields, which are strong in a molecule or a molecular ion, would lower the index most along its bonds, and can halve the birefringence, though they hardly changed a carbonate's.", "A weaker band lies below the main absorption, and the onset at 1 per μm may be either's.", "The remaining notes are on the crystal's structure and ground state.", "Its volume ends 6% smaller than in the measured structure from which it began. The calculation leaves out thermal and zero-point expansion.", "The magnetic order is undecided, since the lowest states are too close to rank with confidence."]}, "run_times": {"this_property": ["HSE06 single point with band energies (73 atoms, 18 k-points, bands at 8 k-points, spin-polarised): 2.1 min on 32 vCPUs (Intel Xeon).", "r²SCAN+rVV10 single point with independent-particle optics (73 atoms, 72 k-points, 288 bands, k·p interpolation between the k-points, spin-polarised): 5.7 min on 16 vCPUs (Intel Xeon).", "r²SCAN+rVV10 single point with independent-particle optics (73 atoms, 72 k-points, 1 k-point for the optics, 92 empty bands, spin-polarised): 4.6 min on 16 vCPUs (Intel Xeon).", "Together these used 3.9 vCPU-hours."]}}